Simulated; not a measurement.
{"fragment": "AlH2Cp", "formula": "AlC5H7", "abbreviations": {"Cp": "cyclopentadienyl, C5H5"}, "face": "RuAl(100)", "about": "Part of a network of reactions for the thermal atomic layer deposition of RuAl on itself. The slab was cut from the crystal at rev-vdW-DF2's lattice (a = 2.993 Å), and is 8.8 Å thick, with its lowest 57% of atoms held and Al outermost. In rev-vdW-DF2 it had the lowest surface energy of 8 endings of 5 low-index faces that aren't polar, each in its smallest cell, at chemical potentials midway between those of the film's equilibria with its two neighbouring solids. In rev-vdW-DF2's tests of this slab with Cl, CO and an adatom, a finer k-mesh than the energies' moved an energy of adsorption by up to 0.02 eV (0.9%), a wider cell (where the site was the same) by 0.02 eV (0.9%), and more held layers by 0.02 eV (1.2%), where the percentages are of those energies' mean size.", "method": "Plane-wave PAW DFT. rev-vdW-DF2 made the structures and vibrations, from starts that learned potentials proposed, and r²SCAN+rVV10, optB88-vdW and RPBE are single points on those structures. optB88-vdW is close kin to rev-vdW-DF2, so their agreement shows little, and RPBE has no dispersion, so it binds large fragments too weakly. A star marks what is adsorbed. Each fragment is alone in its cell on a clean face, where a film that grows is crowded and rough. Energies are electronic, with no zero-point energy unless they say so. The slab is Al48Ru36, with its lowest 48 atoms held, in a cell of 1.07 nm² by 27.5 Å, with a dipole correction. Its k-mesh is 2×2 shifted for structures and 3×3 for energies, which are extrapolated from a Gaussian smearing of 0.2 eV. Each energy had a search for lower electronic states. rev-vdW-DF2's also tested for a magnet, and the other methods have spin only where it found one. Free molecules and solids were relaxed in rev-vdW-DF2 too, in cells and meshes of their own, and each method has one cutoff for them and the slab. Atoms count as bonded within 1.22 times the sum of their covalent radii plus 0.1 Å, and hollows of different stacking aren't told apart. Wavenumbers are with the slab held still, so by the reduced mass the stretch of a bond to one of its atoms is too low, by up to about half where that atom is much the lighter.", "search": "The learned potential PET-MAD relaxed 112 starts, which were made by docking it at random sites. It then tried 96 changes to the lowest. Another learned potential relaxed 144 more starts. DFT relaxed 5 of the proposed structures.", "known_errors": ["Against 9 binding energies of H, O and small molecules on Ru, Rh and Ir, derived from measurements, the mean absolute error was 0.33 eV (29% of the mean size) in rev-vdW-DF2, 0.49 (43%) in r²SCAN+rVV10, 0.33 (29%) in optB88-vdW and 0.29 (25%) in RPBE. In rev-vdW-DF2, all of them were too strong. RPBE's error is mostly that of NH₃ and two alkanes, which it binds too weakly or not at all. In rev-vdW-DF2, 7 differences between them of over 0.2 eV (0.61 on average) were 25% off, and 100% had the right sign. So rev-vdW-DF2 missed our pass mark (0.2 eV and 25%, with differences under 50% off and 85% right in sign). Trends between faces are barely tested. No measured case had a halogen, a precursor or a large ligand, or was on Mo or a compound.", "In all 26 whole reactions that were checked against tabulated enthalpies (of metal halides, carbonyls and RuO₄), all four methods put the way from the gaseous precursor to the film too far uphill, by a mean 1.6 to 1.9 eV a molecule (47% to 57% of the mean size). Their spread doesn't show this error, and how it's shared among the steps is unknown.", "A random 75 early fragments were searched again, about three times as hard and from another seed. In rev-vdW-DF2 that found a state over 0.1 eV lower (3% of a mean formation energy) in 6 of them, by at most 0.8 eV. The larger ones among them had had about 50 to 65 starts on PET-MAD, where later ones have 112."], "first_starts_that_became_something_else_on_PET-MAD": {"AlH(Cp)* + H*": 23, "Al(Cp)* + 2 H*": 3, "AlH(CpH)*": 2}, "adsorption_energy_eV": {"reaction": "AlH2Cp(g) → AlH2(Cp)*", "rev-vdW-DF2": -2.49, "r²SCAN+rVV10": -2.69, "optB88-vdW": -2.5, "RPBE": -1.6, "range": "1.09 eV, 47% of their mean size (0.20 eV without RPBE)", "signs": "agree"}, "formation_energy_eV": {"reaction": "Al(solid) + 5 CH4(g) → AlH2(Cp)* + 6.5 H2(g)", "rev-vdW-DF2": 4.1, "r²SCAN+rVV10": 4.72, "optB88-vdW": 3.9, "RPBE": 5.56, "range": "1.66 eV, 36% of their mean size (0.82 eV without RPBE)", "signs": "agree"}, "desorption": {"about": "Whole, by detailed balance with an ideal gas, assuming that every collision sticks with no barrier, on 15 sites a nm². It may react sooner. The adsorbate's atoms vibrate harmonically on a rigid slab, with imaginary modes and those under 50 cm⁻¹ raised to that, which understates the entropy of what is loosely bound.", "°C": [200, 300, 400], "rev-vdW-DF2_zero_point_change_on_adsorbing_eV": 0.06, "free_energy_of_adsorption_at_10_Pa_eV": {"rev-vdW-DF2": [-1.07, -0.78, -0.5], "r²SCAN+rVV10": [-1.28, -0.99, -0.71], "optB88-vdW": [-1.08, -0.8, -0.52], "RPBE": [-0.18, 0.11, 0.39]}, "log10_rate_constant_per_s": {"rev-vdW-DF2": [-7.5, -3.0, 0.1], "r²SCAN+rVV10": [-9.7, -4.8, -1.5], "optB88-vdW": [-7.6, -3.1, 0.0], "RPBE": [2.0, 4.8, 6.7], "range": [11.7, 9.6, 8.2], "range_without_RPBE": [2.2, 1.8, 1.6]}}, "in_rev-vdW-DF2": {"bonded": "Al to 4 Al and 1 Ru; H to 1 Al (×2)", "bonds_to_the_slab_Å": {"Al1–Ru(s)": [2.52], "Al1–Al(s)": [2.56, 2.56, 2.96, 2.96], "H12–Al(s)": [1.79], "H13–Al(s)": [1.79]}, "own_bonds_Å": {"C2–C4": 1.39, "C4–C6": 1.43, "C6–C8": 1.39, "Al1–C10": 2.05, "C2–C10": 1.45, "C8–C10": 1.45, "Al1–H12": 1.75, "Al1–H13": 1.75}, "bader_charge_e": -0.43, "bader_charges_e": {"Al1": 2.01, "C2": -0.12, "C4": -0.07, "C6": -0.08, "C8": -0.12, "C10": -0.5}, "work_function_eV": {"clean": 3.36, "with_it": 3.45}, "d_band_centre_of_the_bonded_atoms_when_clean_eV": -1.24, "largest_move_of_a_slab_atom_Å": 0.4, "wavenumbers_cm-1": "42 64 71 113 155 207 223 273 433 586 604 641 675 724 744 748 817 819 850 880 974 983 1041 1055 1104 1160 1230 1254 1300 1303 1308 1373 1403 1459 3060 3085 3099 3121 3126", "poses_and_their_eV_above_it_on_the_structures_mesh": [["Al to 4 Al and 1 Ru; H to 1 Al (×2)", 0.0], ["Al to 4 Al and 1 Ru; H to 1 Al (×2)", 0.27]], "structure_Å": "Al1 0.00 0.00 1.64; C2 2.16 -0.06 3.26; H3 2.48 0.98 3.39; C4 2.98 -1.14 2.93; H5 4.05 -1.09 2.75; C6 2.19 -2.32 2.93; H7 2.55 -3.33 2.74; C8 0.87 -1.99 3.25; H9 0.04 -2.68 3.38; C10 0.81 -0.55 3.44; H11 0.09 -0.08 4.12; H12 -0.21 1.72 1.89; H13 -1.67 -0.46 1.89; Ru(s) 0.29 -0.19 -0.86; Al(s) 2.50 0.23 0.07; Al(s) -1.97 -0.65 0.13; Al(s) 0.75 -2.39 0.07; Al(s) -0.16 2.07 0.14"}, "run_times": ["a search for a fragment's poses with the learned potential PET-MAD (97 atoms): 813 s on 16 vCPUs (AMD EPYC).", "relaxations with a learned potential, and not DFT (97 atoms): 23 s on one shared H100.", "rev-vdW-DF2 relaxation of a slab, 6 runs (84 to 97 atoms): 28 to 343 s each on 16 vCPUs (AMD EPYC).", "rev-vdW-DF2 single point on a slab, with a search for lower electronic states, 3 runs (84 to 97 atoms): 16 to 362 s each on 16 vCPUs (AMD EPYC).", "r²SCAN+rVV10 single point on a slab, with a search for lower electronic states, 2 runs (84 to 97 atoms): 105 to 162 s each on 16 vCPUs (AMD EPYC).", "optB88-vdW single point on a slab, with a search for lower electronic states, 2 runs (84 to 97 atoms): 30 to 61 s each on 16 vCPUs (AMD EPYC).", "RPBE single point on a slab, with a search for lower electronic states, 2 runs (84 to 97 atoms): 25 to 52 s each on 16 vCPUs (AMD EPYC).", "rev-vdW-DF2 force constants of an adsorbate by finite differences in the DFT code, 3 runs (97 atoms): 303 to 563 s each on 16 vCPUs (AMD EPYC)."]}